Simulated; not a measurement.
{"step": "SiHOH* → SiOH* + H*", "face": "Mo(110)", "about": "Part of a network of reactions for the thermal atomic layer deposition of Mo on itself. The slab was cut from the crystal at rev-vdW-DF2's lattice (a = 3.149 Å), and is 6.7 Å thick, with its lowest 50% of atoms held. In rev-vdW-DF2's tests of this slab with Cl, CO and an adatom, a finer k-mesh than the energies' moved an energy of adsorption by up to 0.03 eV (1.5%), a wider cell (where the site was the same) by 0.02 eV (0.8%), and more held layers by 0.02 eV (0.9%), where the percentages are of those energies' mean size. ", "method": "Plane-wave PAW DFT in our DFT code. rev-vdW-DF2 made the structures and vibrations, from starts that learned potentials proposed, and r²SCAN+rVV10, optB88-vdW and RPBE are single points on those structures. optB88-vdW is close kin to rev-vdW-DF2, so their agreement shows little, and RPBE has no dispersion, so it binds large fragments too weakly. A star marks what is adsorbed. Each fragment is alone in its cell on a clean face, where a film that grows is crowded and rough. Energies are electronic, with no zero-point energy unless they say so. The slab is Mo64, with its lowest 32 atoms held, in a cell of 1.12 nm² by 22.5 Å, with a dipole correction. Its k-mesh is 2×2 shifted for structures and 3×3 for energies, which are extrapolated from a Gaussian smearing of 0.2 eV. Each energy had a search for lower electronic states. rev-vdW-DF2's also tested for a magnet, and the other methods have spin only where it found one. Wavenumbers are with the slab held still, so by the reduced mass the stretch of a bond to one of its atoms is too low, by up to about half where that atom is much the lighter. Reactants and products are each at their lowest found, and apart, from runs that aren't among those timed here. Atoms count as bonded within 1.22 times the sum of their covalent radii plus 0.1 Å, and hollows of different stacking aren't told apart.", "search": "The learned potential PET-MAD began 18 scans and 40 guesses with the bonds half made, and refined the lowest, which it also tried at 24 other places. Another learned potential climbed from 32 copies of the lowest tops. DFT tried 2 of the lowest paths, and a lower one may exist. Moves between sites and conformers are taken to be faster than the step. One calculator jumped between all these structures, which is the likely cause of any warning on its trajectory's energy.", "known_errors": ["Against 15 barriers of small molecules on Ru, Rh, Ir and NiAl, derived from measurements (three are those of functionals that match molecular beams, one of them RPBE), the mean absolute error was 0.41 eV (46% of the mean size) in rev-vdW-DF2, 0.50 (55%) in r²SCAN+rVV10, 0.35 (39%) in optB88-vdW and 0.16 (18%) in RPBE. On average rev-vdW-DF2 put the 7 from the gas 0.56 eV (77%) too low, the 5 splittings on the surface 0.29 eV (31%) too low and the 3 recombinations 0.28 eV (22%) too high. In rev-vdW-DF2, 29 differences between them of over 0.2 eV (0.87 on average) were 58% off, and 86% had the right sign. So rev-vdW-DF2 missed our pass mark (0.2 eV and 25%, with differences under 50% off and 85% right in sign). RPBE met it. Trends between faces are barely tested. No measured case had a halogen, a precursor or a large ligand, or was on Mo or a silicide.", "A random 162 steps were searched again on PET-MAD alone, about three times as hard and from another seed. In rev-vdW-DF2 its top was over 0.1 eV lower (about 14% of a typical barrier) in 24, and that much higher in 11. Only 10 of the lower ones were converged saddles that lead to the products, and those were at most 0.5 eV lower.", "As a test of the program alone, VASP made r²SCAN+rVV10 single points on the same structures for 1099 steps of smaller fragments without spin. Its barriers differed from our DFT code's by a mean 0.004 eV (0.6% of their mean size), and by at most 0.03."], "outcome": "The top is a saddle that was converged on DFT's forces, with a negative curvature along its mode. DFT relaxations from its two sides gave the structures before and after it. Those could stop at 0.05 eV/Å, so either may be a shelf and no true minimum.", "top_above_the_reactants_eV": {"rev-vdW-DF2": 0.03, "r²SCAN+rVV10": 0.02, "optB88-vdW": 0.04, "RPBE": 0.03, "range": "0.02 eV, of values near zero (0.02 eV without RPBE)"}, "reaction_energy_eV": {"rev-vdW-DF2": -0.39, "r²SCAN+rVV10": -0.42, "optB88-vdW": -0.38, "RPBE": -0.37, "range": "0.05 eV, 13% of their mean size (0.04 eV without RPBE)", "signs": "agree"}, "rates": {"about": "By transition-state theory, at kT/h over the highest in free energy of the top and the two sides, with no tunnelling, diffusion or count of equivalent paths. Where two fragments meet, a constant is per site, and is to be multiplied by both coverages. The adsorbate's atoms vibrate harmonically on a rigid slab, with imaginary modes and those under 50 cm⁻¹ raised to that, which understates the entropy of what is loosely bound.", "°C": [200, 300, 400], "forward": {"rev-vdW-DF2_zero_point_change_to_the_top_eV": -0.05, "rev-vdW-DF2_prefactor_over_the_top_at_300_°C_per_s": "5.0e+12", "log10_rate_constant_per_s": {"rev-vdW-DF2": [12.9, 12.9, 12.9], "r²SCAN+rVV10": [13.0, 13.0, 13.0], "optB88-vdW": [12.8, 12.8, 12.8], "RPBE": [12.9, 12.9, 12.9], "range": [0.2, 0.2, 0.2], "range_without_RPBE": [0.2, 0.2, 0.2]}}, "backward": {"rev-vdW-DF2_zero_point_change_to_the_top_eV": -0.03, "rev-vdW-DF2_prefactor_over_the_top_at_300_°C_per_s": "6.2e+12", "log10_rate_constant_per_s": {"rev-vdW-DF2": [8.6, 9.4, 9.9], "r²SCAN+rVV10": [8.3, 9.2, 9.7], "optB88-vdW": [8.5, 9.3, 9.9], "RPBE": [8.8, 9.5, 10.0], "range": [0.5, 0.3, 0.3], "range_without_RPBE": [0.3, 0.2, 0.2]}}}, "in_rev-vdW-DF2": {"apart": {"SiHOH*": "Si to 4 Mo; H to 1 Mo", "H*": "H to 3 Mo", "SiOH*": "Si to 4 Mo"}, "along_the_path": {"before": {"eV_against_the_top_on_the_structures_mesh": -0.02, "parting_Si3–H4_Å": 1.71, "bonded": "Si to 4 Mo; H to 1 Mo"}, "top": {"eV_against_the_top_on_the_structures_mesh": 0.0, "parting_Si3–H4_Å": 1.83, "bonded": "Si to 4 Mo; H to 1 Mo"}, "after": {"eV_against_the_top_on_the_structures_mesh": -0.23, "parting_Si3–H4_Å": 2.62, "bonded": "Si to 4 Mo; H to 3 Mo"}}, "at_the_top": {"bonds_to_the_slab_Å": {"Si3–Mo(s)": [2.45, 2.46, 2.75, 2.98], "H4–Mo(s)": [1.83]}, "own_bonds_Å": {"O1–H2": 0.97, "O1–Si3": 1.66, "Si3–H4": 1.83}, "bader_charge_e": -0.43, "bader_charges_e": {"O1": -1.38, "H2": 0.58, "Si3": 0.8, "H4": -0.43}, "work_function_eV": {"clean": 4.84, "with_it": 4.7}, "d_band_centre_of_the_bonded_atoms_when_clean_eV": -0.21, "largest_move_of_a_slab_atom_Å": 0.09, "wavenumbers_cm-1": "243i 78 121 179 221 242 287 552 783 877 1540 3710", "structure_Å": "O1 0.00 0.00 3.50; H2 0.49 0.71 3.96; Si3 -0.03 0.11 1.85; H4 -0.16 -1.71 1.66; Mo(s) -0.88 -1.29 0.02; Mo(s) -1.76 1.32 0.09; Mo(s) 1.93 -1.24 0.05; Mo(s) 1.01 1.36 0.01"}}, "run_times": ["a search for a fragment's poses with the learned potential PET-MAD (68 atoms): 125 s on 16 vCPUs (AMD EPYC).", "a search for a step's saddles with the learned potential PET-MAD (68 atoms): 724 s on 16 vCPUs (AMD EPYC).", "rev-vdW-DF2 search for a saddle and its ends in our DFT code, with the learned potential PET-MAD choosing the steps, 2 runs (68 atoms): 416 to 557 s each on 16 vCPUs (AMD EPYC).", "rev-vdW-DF2 relaxation of a slab in our DFT code (64 atoms): 29 s on 16 vCPUs (AMD EPYC).", "rev-vdW-DF2 single point on a slab in our DFT code, with a search for lower electronic states, 3 runs (64 to 68 atoms): 19 to 375 s each on 16 vCPUs (AMD EPYC).", "r²SCAN+rVV10 single point on a slab in our DFT code, with a search for lower electronic states, 2 runs (64 to 68 atoms): 123 to 187 s each on 16 vCPUs (AMD EPYC).", "optB88-vdW single point on a slab in our DFT code, with a search for lower electronic states, 2 runs (64 to 68 atoms): 37 to 66 s each on 16 vCPUs (AMD EPYC).", "RPBE single point on a slab in our DFT code, with a search for lower electronic states, 2 runs (64 to 68 atoms): 32 to 43 s each on 16 vCPUs (AMD EPYC).", "searches for saddles and their ends with a learned potential, and not DFT (68 atoms): 6 s on one shared H100.", "rev-vdW-DF2 force constants of an adsorbate by finite differences in our DFT code (68 atoms): 450 s on 16 vCPUs (AMD EPYC)."]}